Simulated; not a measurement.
{"formula": "MnIn2SnBr6", "space_group": "P2_1/c", "property": "Mössbauer parameters", "of": {"nucleus": "119Sn"}, "method": {"name": "r²SCAN+rVV10", "program": "dft", "known_error": "In our tests its isomer shifts missed 27 measured ones by 0.12 mm/s on average, and its splittings were typically a quarter off, and too large for tin(II)."}, "notes": ["The parameters are for atoms at rest. Velocities are for the γ ray of 23.87 keV. They are calculated without the U, on the structure and in the magnetic order that r²SCAN+U+rVV10 gave. The splitting has the sign of eQVzz, for the excited level's tabulated quadrupole moment Q of −132 mb (Stone, IAEA, INDC(NDS)-0833, 2021).", "The hyperfine field rests on the calculated magnetic order, leaves out its orbital and dipolar parts, and isn't given as a value. At Sb in Pd₂MnSb it was 15% too large (Phys. Rev. C 13, OSTI 7362589).", "The isomer shift is against CaSnO₃ or SnO₂, from the density at the nucleus by a straight line that is fitted to the measured shifts of 27 sites. How well it ranks similar crystals hasn't been tested.", "Spin–orbit coupling is left out, which can move the gradients at and beside In and Sn. In our tests it moved some heavy elements' by next to nothing, and Bi's in Bi₂Se₃ by over half.", "The gradients are those of the magnetic state, whose order, uneven filling of the orbitals or slight distortion can give a site a gradient or an asymmetry that the structure's symmetry forbids.", "Where the asymmetry is near 1, the signs and Vzz's axis say little.", "The remaining notes are on the crystal's structure and ground state.", "In our tests on five chlorides and bromides, the gap in r²SCAN with a U was up to 1.5 eV too narrow.", "r²SCAN+U+rVV10 can choose the wrong magnetic order, or give one to a crystal that really has none."], "values": {"sites": {"Sn": {"isomer_shift_mm_per_s": 4.19, "quadrupole_splitting_mm_per_s": 0.14, "Vzz_1e21_V_per_m2": 1.44, "asymmetry": 0.97, "contact_hyperfine_field_T": null}}}, "structure": {"cell": {"a": 7.178, "b": 7.99, "c": 12.886, "beta": 122.92}, "sites": [["Mn", "2a", 0, 0, 0], ["In", "4e", 0.2886, 0.0917, 0.7511], ["Sn", "2d", 0.5, 0, 0.5], ["Br", "4e", 0.1296, 0.0215, 0.2387], ["Br", "4e", 0.2105, 0.7035, 0.0483], ["Br", "4e", 0.3596, 0.1723, 0.0443]], "relaxed_in": "r²SCAN+U+rVV10 (U = 1.7 eV on Mn)", "starting_structure": "a calculated one from the Alexandria database"}, "ground_state": {"method": "r²SCAN+U+rVV10", "program": "dft", "energy_above_hull_meV_per_atom": 42, "magnetic_order": "antiferromagnetic"}, "notes_on_the_results": {"notes": ["At Sn the asymmetry is so near 1 that the quadrupole splitting and Vzz have no sign.", "At Sn the calculation gives a contact hyperfine field of zero.", "By Löwdin's projections, Sn's valence shell holds 1.95 s and 1.43 p electrons, of which the p orbital along the axis of Vzz holds 0.47 electrons, and the two across it 0.48 each on average. These counts move charge from anions to cations, so they compare only between sites with like neighbours, and to about 0.03 electron. In our tests an imbalance of under 0.2 electron followed the gradient poorly. In a few test crystals an s electron was worth about +3.6 mm/s of shift, and a p electron −0.4."]}, "run_times": {"this_property": ["r²SCAN+rVV10 single point, 2 runs (40 atoms, spin-polarised): 29 s (12 k-points) and 32 s (36 k-points) on 16 vCPUs (Intel Xeon).", "r²SCAN+rVV10 single point with electric field gradients (40 atoms, 36 k-points, spin-polarised): 83 s on 16 vCPUs (Intel Xeon).", "r²SCAN+rVV10 single point (40 atoms, 36 k-points, spin-polarised): 72 s on 16 vCPUs (AMD EPYC).", "Together these used 58 vCPU-minutes."]}}